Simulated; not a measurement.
{"formula": "SrCa2BiP", "space_group": "P4/mmm", "property": "surface energy and band edges", "of": {"face": "(1 0 0)", "termination": "half a plane of CaBi, with SrCaP at 2.70 Å beneath it as cut"}, "method": {"name": "r²SCAN+rVV10 on a slab", "program": "dft"}, "notes": ["The cut leaves half of one plane on each side, and a face that ends in a whole plane can have very different values.", "The cut breaks 13.0 Ca–Bi (3.93 Å), 6.5 Sr–Bi (3.82 Å) and 3.2 Ca–P (2.70 Å) bonds per nm², for the two new faces together.", "The slab is bare and stoichiometric. A learned potential (PET-OMat) chose its cut and starting positions, from which r²SCAN+rVV10 relaxed it, with its middle held.", "The values leave out spin–orbit coupling.", "The remaining notes are on the crystal's structure and ground state.", "Without spin–orbit coupling, the gap in r²SCAN+rVV10 of a compound of Pb, Bi or Po can be far wider than the real one, as it is in PbTe and Bi₂Te₃.", "With spin–orbit coupling a gap in r²SCAN+rVV10 is usually too narrow, so it needn't be nearer the real one than the gap without."], "caution": "Some of these results are doubtful; see the notes after them.", "structure": {"cell": {"a": 5.4, "c": 5.719}, "sites": [["Sr", "1a", 0, 0, 0], ["Ca", "2e", 0, 0.5, 0.5], ["Bi", "1c", 0.5, 0.5, 0], ["P", "1b", 0, 0, 0.5]], "relaxed_in": "r²SCAN+rVV10", "starting_structure": "a calculated one from the Alexandria database", "slab": {"atoms": 40, "thickness_A": 21.6, "surface_cell": {"a": 5.4, "b": 11.44, "gamma": 90.0}}}, "values": {"surface_energy_J_per_m2": null, "ionisation_energy_eV": null, "electron_affinity_eV": null}, "ground_state": {"method": "r²SCAN+rVV10", "program": "dft", "energy_above_hull_meV_per_atom": 103, "magnetic_order": "none"}, "notes_on_the_results": {"notes": ["More than 3.5 Å below the face, neighbouring atoms move 1.1 Å against each other as the slab relaxes, so it may no longer be a piece of this crystal. So its figures are unreliable, and none is given as a value."], "on_the_method": {"known_error": "None applies, since it gives no value."}}, "run_times": {"this_property": ["The learned potential PET-OMat, first guess at the structure, which DFT may not use (5 atoms): 6 s on 4 vCPUs (AMD EPYC).", "The learned potential PET-OMat, screening and relaxations of candidate slabs, 3 runs (at most 128 atoms): from 90 s (1 face) to 6.9 min (12 faces) on 16 vCPUs, summing to 11 min.", "r²SCAN+rVV10 single point, 7 runs: from 11 s (5 atoms, 6×6×6 k-mesh) to 61 s (20 atoms, 36 k-points, cell with vacuum) on 4 vCPUs (Intel Xeon), summing to 3.6 min.", "r²SCAN+rVV10 single point, 11 runs: from 18 s (10 atoms, 126 k-points) to 3.2 min (60 atoms, 9 k-points, cell with vacuum) on 16 vCPUs, summing to 12 min.", "r²SCAN+rVV10 relaxation in a fixed cell, 4 runs (cell with vacuum, 7 steps): from 61 s (40 atoms, 10 k-points) to 2.4 min (60 atoms, 4 k-points) on 16 vCPUs (Intel Xeon), summing to 6.0 min.", "r²SCAN+rVV10 single point with band energies (40 atoms, 18 k-points, bands at 18 k-points, cell with vacuum): 63 s on 16 vCPUs (AMD EPYC).", "r²SCAN+rVV10 single point with band energies, 2 runs (5 atoms, bands at 1 k-point): 8 s (108 k-points) and 8 s (5×5×5 k-mesh) on 4 vCPUs (Intel Xeon).", "HSE06 single point (5 atoms, 5×5×5 k-mesh): 10 s on 16 vCPUs (AMD EPYC).", "Together these used 8.1 vCPU-hours.", "These runs were for 5 cuts of its faces together."]}}